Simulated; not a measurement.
{"formula": "Rh2MnGe", "space_group": "I4/mmm", "property": "relaxed structure and ground state", "method": {"name": "PBE", "program": "VASP 6.6.1", "in_general": "The crystal is relaxed with density functional theory in VASP, a plane-wave PAW code, using PBE, a GGA functional, with spin. DFT starts from a learned potential's guess (PET-MAD or PET-OMat) where that lies near the starting structure, and from the starting structure too where the guess goes far. A few collinear magnetic orders are tried wherever a moment survives, and the relaxation keeps the starting symmetry unless such an order lowers it. All this is at 0 K, for perfectly ordered crystals, without zero-point energy, spin–orbit coupling, a Hubbard U or long-range dispersion forces. VASP gives the energies, forces and stresses, and our own optimiser moves the atoms and the cell, with the stress corrected for the finite cutoff."}, "values": {"volume_Å3_per_atom": 13.95, "density_g_per_cm3": 9.92, "formation_energy_eV_per_atom": -0.424, "band_gap_eV": 0.0, "magnetic_order": "antiferromagnetic", "net_spin_moment_μB_per_formula_unit": 0.0, "largest_atomic_spin_moment_μB": 3.55}, "structure": {"cell": {"a": 4.056, "c": 6.781}, "sites": [["Rh", "4d", 0, 0.5, 0.25], ["Mn", "2a", 0, 0, 0], ["Ge", "2b", 0, 0, 0.5]], "relaxed_in": "PBE", "starting_structure": "a calculated one from the Materials Project", "before_relaxation": {"space_group": "Fm-3m", "cell": {"a": 6.041}, "sites": [["Rh", "8c", 0.25, 0.25, 0.25], ["Mn", "4a", 0, 0, 0], ["Ge", "4b", 0.5, 0.5, 0.5]]}}, "notes_on_the_results": {"notes": ["Relaxed Rh₂MnGe: space group I4/mmm, 4 atoms in the primitive cell, 13.95 Å³ per atom, 9.92 g/cm³", "The crystal began in space group Fm-3m with 4 atoms in the primitive cell, and lost some of that symmetry.", "Neighbours: Rh has 4 Mn at 2.64 Å, 4 Ge at 2.64 Å and 4 Rh at 2.87 Å [cuboctahedron]. Mn has 8 Rh at 2.64 Å and 4 Ge at 2.87 Å [cuboctahedron]. Ge has 8 Rh at 2.64 Å and 4 Mn at 2.87 Å [cuboctahedron].", "Formation energy: −0.424 eV per atom, from fcc Rh (space group Fm-3m), α-Mn (space group I-43m, taken as ferrimagnetic, unlike the real metal) and Ge (space group Fd-3m).", "Magnetism: antiferromagnetic, with no net moment. Spins are parallel out to 4.06 Å, and opposed in all of the Mn–Mn pairs at 4.44 Å and in none at 5.74 Å. The spins form alternating (001) layers, 3.4 Å apart. In the usual cubic axes of the undistorted crystal, they are (100) layers. The moments within atomic spheres, whose radii are about 0.4 of each atom's shortest bond and so grow with it, are Mn ±3.55, Ge ±0.05 μB.", "This is the lowest state found from six collinear starts. On the structure to which parallel spins first relaxed, rougher runs with fewer k-points give the states these energies in meV per Mn, by the share of Mn–Mn pairs that are opposed: parallel, 0; 1/4 at 4.30 Å and half at 6.08 Å, +41; 2/3 at 4.30 Å and 1/3 at 6.08 Å, +57; this order (2/3 at 4.30 Å and none at 6.08 Å), +63. With each relaxed and with the full k-points, this state lies 46 meV per Mn below parallel spins. The list leaves out further states, from +72 up.", "This order ends lower than in the list, after a relaxation that strains the crystal by up to 10.9%.", "Parallel spins gain 15.4 meV per Mn by a distortion that changes the crystal's symmetry, to which an opposed order led, and the comparison allows for that.", "Band gap (PBE): none, so it is a metal. Its electrons could fill whole bands, but these overlap the next by at least 1.01 eV. The density of states at the Fermi level, averaged over about 0.1 eV, is 0.26 per eV per atom."]}, "run_times": {"this_calculation": ["VASP, PBE single point, 9 runs (spin-polarised): from 18 s (4 atoms, 432 k-points, light settings) to 2.4 min (8 atoms, 392 k-points) on 16 vCPUs, summing to 8.4 min.", "VASP, PBE single point, 2 runs (16 atoms, 128 k-points, spin-polarised, light settings): 2.4 to 2.7 min each on 32 vCPUs (AMD EPYC).", "The learned potential PET-OMat, finite-difference Hessian to precondition DFT's relaxation, 6 runs: from 8 s (4 atoms) to 10 s (8 atoms) on 4 vCPUs (Intel Xeon), summing to 51 s.", "VASP, PBE relaxation, 6 runs (spin-polarised): from 59 s (4 atoms, 7×7×7 k-mesh, 2 steps) to 4.8 min (8 atoms, 245 k-points, 6 steps) on 16 vCPUs (AMD EPYC), summing to 17 min.", "VASP, PBE single point with band energies (8 atoms, 392 k-points, bands at 123 k-points, spin-polarised): 4.8 min on 16 vCPUs (Intel Xeon).", "Together these used 11 vCPU-hours."]}}